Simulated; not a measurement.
{"formula": "CaLaGa3OS6", "space_group": "P2_1", "property": "Raman spectrum", "method": {"name": "harmonic modes at Γ, from force constants, Born charges and Raman tensors by perturbation theory in r²SCAN, with Placzek's formula for a powder's areas at 532 nm and 300 K, off resonance", "program": "The DFT code, with our own scripts for the modes, their symmetries and their areas", "known_error": "In our tests on 40 insulators, half of 110 measured Raman lines were met within 1.4%, and nine in ten within 7%; the line of largest area was the one that is measured strongest in 8 of 10 crystals (whose spectra we took from memory), and no efficiency was set against a measured one."}, "notes": ["Strongest means of largest area. Widths aren't calculated, and a narrow line may stand taller.", "Only a few kinds of bond are examined in naming a mode's motion, so it may also stretch others.", "Stability away from Γ wasn't calculated.", "The remaining notes are on the crystal's structure and ground state.", "The gap in r²SCAN is typically 20 to 30% too narrow, by our tests."], "structure": {"cell": {"a": 6.058, "b": 9.33, "c": 9.325, "beta": 90.11}, "sites": [["Ca", "2a", 0.0118, 0, 0.4059], ["La", "2a", 0.013, 0.3044, 0.1005], ["Ga", "2a", 0.4295, 0.0275, 0.1234], ["Ga", "2a", 0.4307, 0.2808, 0.3765], ["Ga", "2a", 0.5003, 0.1554, 0.7441], ["O", "2a", 0.2842, 0.1606, 0.2422], ["S", "2a", 0.2065, 0.7867, 0.6165], ["S", "2a", 0.2071, 0.5174, 0.8854], ["S", "2a", 0.2493, 0.2193, 0.5791], ["S", "2a", 0.2504, 0.488, 0.3196], ["S", "2a", 0.2541, 0.0852, 0.9141], ["S", "2a", 0.2521, 0.8232, 0.1857]], "relaxed_in": "r²SCAN", "starting_structure": "a calculated one from the Materials Project"}, "values": {"lines_allowed_by_symmetry": 69, "strongest_line_cm-1": 321, "strongest_line_percent_of_area": 20, "strongest_line_efficiency_1e-9_per_cm_per_sr": 330, "total_efficiency_1e-9_per_cm_per_sr": 1700, "lines": [{"frequency_cm-1": 64, "symmetry": "A", "area_percent_of_strongest": 18, "kinetic_energy_and_motion": "Ga 42%, S 24%"}, {"frequency_cm-1": 65, "symmetry": "B", "area_percent_of_strongest": 8, "kinetic_energy_and_motion": "Ga 46%, S 25%"}, {"frequency_cm-1": 73, "symmetry": "A", "area_percent_of_strongest": 4, "kinetic_energy_and_motion": "La 69%, Ga 17%"}, {"frequency_cm-1": 80, "symmetry": "A", "area_percent_of_strongest": 5, "kinetic_energy_and_motion": "La 40%, S 27%, Ca 20%"}, {"frequency_cm-1": 88, "symmetry": "B", "area_percent_of_strongest": "<1", "kinetic_energy_and_motion": "La 31%, Ga 28%, Ca 21%"}, {"frequency_cm-1": 91, "symmetry": "A", "area_percent_of_strongest": 6, "kinetic_energy_and_motion": "La 45%, Ga 28%, S 16%"}, {"frequency_cm-1": 94, "symmetry": "B", "area_percent_of_strongest": 4, "kinetic_energy_and_motion": "La 44%, Ga 24%, S 16%"}, {"frequency_cm-1": 97, "symmetry": "A", "area_percent_of_strongest": 1, "kinetic_energy_and_motion": "Ga 42%, S 32%, Ca 22%"}, {"frequency_cm-1": 97, "symmetry": "B", "area_percent_of_strongest": 2, "kinetic_energy_and_motion": "Ga 40%, S 28%, La 20%"}, {"frequency_cm-1": 105, "symmetry": "A", "area_percent_of_strongest": 3, "kinetic_energy_and_motion": "Ga 37%, Ca 32%, S 27%"}, {"frequency_cm-1": 106, "symmetry": "B", "area_percent_of_strongest": 5, "kinetic_energy_and_motion": "S 39%, Ga 38%"}, {"frequency_cm-1": 106, "symmetry": "A", "area_percent_of_strongest": 5, "kinetic_energy_and_motion": "Ga 51%, S 38%"}, {"frequency_cm-1": 114, "symmetry": "A", "area_percent_of_strongest": 10, "kinetic_energy_and_motion": "Ga 29%, S 28%, La 26%"}, {"frequency_cm-1": 123, "symmetry": "B", "area_percent_of_strongest": 1, "kinetic_energy_and_motion": "Ga 49%, S 22%, La 16%"}, {"frequency_cm-1": 125, "symmetry": "A", "area_percent_of_strongest": 1, "kinetic_energy_and_motion": "S 32%, Ga 29%, La 19%"}, {"frequency_cm-1": 126, "symmetry": "B", "area_percent_of_strongest": "<1", "kinetic_energy_and_motion": "S 33%, Ga 33%, La 28%"}, {"frequency_cm-1": 131, "symmetry": "A", "area_percent_of_strongest": 2, "kinetic_energy_and_motion": "Ga 37%, Ca 26%, S 23%"}, {"frequency_cm-1": 135, "symmetry": "B", "area_percent_of_strongest": 7, "kinetic_energy_and_motion": "S 51%, Ga 27%, La 16%"}, {"frequency_cm-1": 136, "symmetry": "A", "area_percent_of_strongest": 1, "kinetic_energy_and_motion": "Ga 49%, S 26%, Ca 25%"}, {"frequency_cm-1": 140, "symmetry": "B", "area_percent_of_strongest": 2, "kinetic_energy_and_motion": "Ga 43%, S 35%"}, {"frequency_cm-1": 141, "symmetry": "A", "area_percent_of_strongest": 9, "kinetic_energy_and_motion": "S 57%, Ga 26%"}, {"frequency_cm-1": 144, "symmetry": "B", "area_percent_of_strongest": 3, "kinetic_energy_and_motion": "S 78%, Ga 19%"}, {"frequency_cm-1": 147, "symmetry": "A", "area_percent_of_strongest": 2, "kinetic_energy_and_motion": "S 44%, Ga 28%, Ca 23%"}, {"frequency_cm-1": 151, "symmetry": "B", "area_percent_of_strongest": 3, "kinetic_energy_and_motion": "Ca 36%, S 26%, Ga 23%"}, {"frequency_cm-1": 151, "symmetry": "A", "area_percent_of_strongest": 15, "kinetic_energy_and_motion": "S 52%, Ga 39%"}, {"frequency_cm-1": 155, "symmetry": "B", "area_percent_of_strongest": 4, "kinetic_energy_and_motion": "Ca 42%, S 36%, Ga 19%"}, {"frequency_cm-1": 161, "symmetry": "B", "area_percent_of_strongest": 31, "kinetic_energy_and_motion": "S 78%"}, {"frequency_cm-1": 167, "symmetry": "A", "area_percent_of_strongest": 20, "kinetic_energy_and_motion": "S 79%"}, {"frequency_cm-1": 172, "symmetry": "B", "area_percent_of_strongest": "<1", "kinetic_energy_and_motion": "Ca 49%, S 20%, Ga 16%"}, {"frequency_cm-1": 172, "symmetry": "A", "area_percent_of_strongest": 15, "kinetic_energy_and_motion": "S 85%"}, {"frequency_cm-1": 175, "symmetry": "B", "area_percent_of_strongest": 1, "kinetic_energy_and_motion": "S 47%, Ga 23%, La 21%"}, {"frequency_cm-1": 177, "symmetry": "A", "area_percent_of_strongest": 2, "kinetic_energy_and_motion": "S 59%, Ca 25%"}, {"frequency_cm-1": 182, "symmetry": "B", "area_percent_of_strongest": 2, "kinetic_energy_and_motion": "S 56%, Ga 24%, Ca 15%"}, {"frequency_cm-1": 189, "symmetry": "B", "area_percent_of_strongest": 4, "kinetic_energy_and_motion": "Ga 47%, S 38%"}, {"frequency_cm-1": 190, "symmetry": "A", "area_percent_of_strongest": 14, "kinetic_energy_and_motion": "S 49%, Ga 30%"}, {"frequency_cm-1": 195, "symmetry": "A", "area_percent_of_strongest": 4, "kinetic_energy_and_motion": "S 72%"}, {"frequency_cm-1": 197, "symmetry": "B", "area_percent_of_strongest": 8, "kinetic_energy_and_motion": "S 91%"}, {"frequency_cm-1": 199, "symmetry": "A", "area_percent_of_strongest": 3, "kinetic_energy_and_motion": "S 68%, Ga 25%"}, {"frequency_cm-1": 203, "symmetry": "B", "area_percent_of_strongest": 2, "kinetic_energy_and_motion": "S 72%, Ga 19%"}, {"frequency_cm-1": 219, "symmetry": "A", "area_percent_of_strongest": "<1", "kinetic_energy_and_motion": "S 62%, Ga 18%"}, {"frequency_cm-1": 220, "symmetry": "B", "area_percent_of_strongest": "<1", "kinetic_energy_and_motion": "S 56%, Ga 21%"}, {"frequency_cm-1": 239, "symmetry": "A", "area_percent_of_strongest": 3, "kinetic_energy_and_motion": "S 66%, Ga 28%"}, {"frequency_cm-1": 258, "symmetry": "B", "area_percent_of_strongest": "<1", "kinetic_energy_and_motion": "S 82%"}, {"frequency_cm-1": 285, "symmetry": "A", "area_percent_of_strongest": 8, "kinetic_energy_and_motion": "O 56%, S 30%; turns Ga₂O groups"}, {"frequency_cm-1": 285, "symmetry": "B", "area_percent_of_strongest": 3, "kinetic_energy_and_motion": "O 56%, S 28%; turns Ga₂O groups"}, {"frequency_cm-1": 300, "symmetry": "B", "area_percent_of_strongest": "<1", "kinetic_energy_and_motion": "S 84%, Ga 16%; stretches Ga–S"}, {"frequency_cm-1": 307, "symmetry": "A", "area_percent_of_strongest": 38, "kinetic_energy_and_motion": "S 69%, Ga 28%; stretches Ga–S"}, {"frequency_cm-1": 312, "symmetry": "A", "area_percent_of_strongest": 5, "kinetic_energy_and_motion": "S 72%, Ga 28%; stretches Ga–S"}, {"frequency_cm-1": 313, "symmetry": "B", "area_percent_of_strongest": 5, "kinetic_energy_and_motion": "S 64%, Ga 34%; stretches Ga–S"}, {"frequency_cm-1": 316, "symmetry": "B", "area_percent_of_strongest": 4, "kinetic_energy_and_motion": "S 79%, Ga 21%; stretches Ga–S"}, {"frequency_cm-1": 321, "symmetry": "A", "area_percent_of_strongest": 100, "kinetic_energy_and_motion": "S 74%, Ga 24%; stretches Ga–S"}, {"frequency_cm-1": 335, "symmetry": "A", "area_percent_of_strongest": 6, "kinetic_energy_and_motion": "S 63%, Ga 37%; stretches Ga–S"}, {"frequency_cm-1": 344, "symmetry": "B", "area_percent_of_strongest": 2, "kinetic_energy_and_motion": "S 65%, Ga 34%; stretches Ga–S"}, {"frequency_cm-1": 360, "symmetry": "B", "area_percent_of_strongest": 7, "kinetic_energy_and_motion": "S 78%, Ga 16%; stretches Ga–S"}, {"frequency_cm-1": 360, "symmetry": "A", "area_percent_of_strongest": 10, "kinetic_energy_and_motion": "S 77%, Ga 17%; stretches Ga–S"}, {"frequency_cm-1": 368, "symmetry": "A", "area_percent_of_strongest": 5, "kinetic_energy_and_motion": "S 80%, Ga 20%; stretches Ga–S"}, {"frequency_cm-1": 369, "symmetry": "B", "area_percent_of_strongest": 2, "kinetic_energy_and_motion": "S 79%, Ga 20%; stretches Ga–S"}, {"frequency_cm-1": 384, "symmetry": "A", "area_percent_of_strongest": 36, "kinetic_energy_and_motion": "S 82%, Ga 17%; stretches Ga–S"}, {"frequency_cm-1": 392, "symmetry": "B", "area_percent_of_strongest": 1, "kinetic_energy_and_motion": "S 69%, Ga 28%; stretches Ga–S"}, {"frequency_cm-1": 392, "symmetry": "A", "area_percent_of_strongest": 3, "kinetic_energy_and_motion": "S 76%, Ga 22%; stretches Ga–S"}, {"frequency_cm-1": 395, "symmetry": "B", "area_percent_of_strongest": 2, "kinetic_energy_and_motion": "S 72%, Ga 27%; stretches Ga–S"}, {"frequency_cm-1": 399, "symmetry": "A", "area_percent_of_strongest": 2, "kinetic_energy_and_motion": "S 75%, Ga 23%; stretches Ga–S"}, {"frequency_cm-1": 407, "symmetry": "B", "area_percent_of_strongest": "<1", "kinetic_energy_and_motion": "S 84%; stretches Ga–S"}, {"frequency_cm-1": 416, "symmetry": "A", "area_percent_of_strongest": 1, "kinetic_energy_and_motion": "O 47%, S 30%, Ga 23%; stretches Ga–S"}, {"frequency_cm-1": 419, "symmetry": "B", "area_percent_of_strongest": 4, "kinetic_energy_and_motion": "O 81%; stretches Ga–O symmetrically"}, {"frequency_cm-1": 424, "symmetry": "A", "area_percent_of_strongest": 28, "kinetic_energy_and_motion": "S 60%, O 32%; stretches Ga–S"}, {"frequency_cm-1": 429, "symmetry": "B", "area_percent_of_strongest": 1, "kinetic_energy_and_motion": "S 77%, Ga 22%; stretches Ga–S"}, {"frequency_cm-1": 636, "symmetry": "A", "area_percent_of_strongest": "<1", "kinetic_energy_and_motion": "O 90%; stretches Ga–O antisymmetrically"}, {"frequency_cm-1": 637, "symmetry": "B", "area_percent_of_strongest": "<1", "kinetic_energy_and_motion": "O 90%; stretches Ga–O antisymmetrically"}], "optical_modes_by_where_symmetry_allows_them": {"Raman and infrared": "35A + 34B"}, "mean_electronic_permittivity": 5.08}, "ground_state": {"method": "r²SCAN", "program": "dft", "energy_above_hull_meV_per_atom": 0, "magnetic_order": "none"}, "notes_on_the_results": {"notes": ["In the vibration at 321 cm⁻¹, with the largest move of an atom taken as 0.1 Å, the first-order changes of length include +0.01 to +0.02 Å for Ga–O (1.88 to 1.90 Å long), −0.09 to +0.04 Å for Ga–S (2.20 to 2.28 Å long, and changing most at 2.26), −0.03 Å for La–O (2.50 Å long), 0.00 to +0.05 Å for La–S (2.96 to 3.12 Å long, and changing most at 3.12) and 0.00 to +0.04 Å for Ca–S (2.98 to 3.06 Å long, and changing most at 3.02).", "For the three strongest lines, the sites with at least 15% of the kinetic energy are: S6 (36%) and S3 (22%) in the A line at 321 cm⁻¹; S5 (60%) and Ga1 (19%) in the A line at 307 cm⁻¹; S1 (27%) and S2 (24%) in the A line at 384 cm⁻¹. An element's sites are numbered in the structure's order.", "Polar modes are given at their transverse frequencies, with only the Raman area that is scattered within about 15 cm⁻¹ of those. Their longitudinal and oblique waves scatter at other frequencies, up to 648 cm⁻¹, and are left out of the lines, the total and the shares."]}, "run_times": {"this_property": ["r²SCAN DFPT Γ-point phonons, permittivity and Born charges with their ground state (24 atoms, 16 k-points, further k-points of its own for the field's response): 2.4 min on 16 vCPUs (Intel Xeon).", "r²SCAN DFPT Raman tensors and χ⁽²⁾ with their ground state (24 atoms, 12 k-points, further k-points of its own for the field's response): 7.3 min on 16 vCPUs (Intel Xeon).", "Together these used 2.6 vCPU-hours."]}}